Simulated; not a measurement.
{"formula": "Sc2PtAu", "space_group": "Amm2", "property": "relaxed structure and formation energy", "method": {"name": "r²SCAN", "program": "our DFT code", "known_error": "On alloys and other crystals with few anions or none in our tests, it missed measured formation enthalpies by 0.05 eV per atom and volumes by 1.5% on average. Its competing phases and elements may have used any of our builds. Put on one zero, their energies agreed within 0.13 meV per atom in nine of ten, but about one magnetic run in fifty ended in another state."}, "notes": ["A learned potential took the relaxation's first steps, and DFT finished it. No distortion of lower symmetry was looked for, except any that an order of spins or orbitals brings, so the crystal may be unstable against one.", "The values with spin–orbit coupling rest on a further run, with no atom moved. All the others leave it out. In our tests on six compounds, our DFT code and VASP differed by 0.01 eV per atom on average in the coupling's effect on the formation energy.", "The hull is built from a list of measured and predicted phases of these elements, in the same method. Most of those were relaxed by a learned potential and then loosely by DFT, which in a few left the potential's cell as it was.", "In our tests the cohesive energies of 22 transition metals missed by 0.4 eV per atom on average, and a compound carries its elements' errors in proportion.", "The states at the Fermi level are averaged over about 0.1 eV.", "A label such as Sc1 counts that element's sites, in the structure's order.", "The formation energy is relative to hcp Sc (ferromagnetic in r²SCAN, unlike the real metal; the moments lower that metal by about 40 meV per Sc atom), fcc Pt and fcc Au."], "structure": {"cell": {"a": 4.425, "b": 3.414, "c": 10.19}, "sites": [["Sc", "2a", 0, 0, 0], ["Sc", "2b", 0.5, 0, 0.281], ["Pt", "2a", 0, 0, 0.7319], ["Au", "2b", 0.5, 0, 0.5525]], "relaxed_in": "r²SCAN", "before_relaxation": {"source": "a calculated one from the Alexandria database", "space_group": "Amm2", "cell": {"a": 4.492, "b": 3.399, "c": 10.239}, "sites": [["Sc", "2a", 0, 0, 0], ["Sc", "2b", 0.5, 0, 0.2816], ["Pt", "2a", 0, 0, 0.7319], ["Au", "2b", 0.5, 0, 0.5527]]}}, "values": {"formation_energy_eV_per_atom": -1.073, "energy_above_hull_meV_per_atom": 17, "cohesive_energy_eV_per_atom": 5.36, "band_gap_eV": 0.0, "states_at_fermi_level_per_eV_per_atom": 0.58, "unenhanced_sommerfeld_coefficient_mJ_per_K2_per_mol_of_atoms": 1.37, "density_g_per_cm3": 10.4, "volume_Å3_per_atom": 19.24, "magnetic_order": "none", "formation_energy_with_spin_orbit_eV_per_atom": -1.089, "band_gap_with_spin_orbit_eV": 0.0, "states_at_fermi_level_with_spin_orbit_per_eV_per_atom": 0.52, "dimensions_of_bonding": 3, "is_polar": true, "nearest_neighbours_Å": {"Sc–Pt": 2.73, "Sc–Au": 2.77}, "neighbours": {"Sc1": "3 Pt (1 at 2.73 and 2 at 2.92 Å), 4 Au at 2.85 Å and 8 Sc (2 at 3.41, 4 at 3.58 and 2 at 3.62 Å)", "Sc2": "3 Au (1 at 2.77 and 2 at 2.89 Å), 4 Pt at 2.84 Å and 8 Sc (2 at 3.41, 4 at 3.58 and 2 at 3.62 Å)", "Pt": "7 Sc (1 at 2.73, 4 at 2.84 and 2 at 2.92 Å) and 2 Au at 2.87 Å", "Au": "7 Sc (1 at 2.77, 4 at 2.85 and 2 at 2.89 Å) and 2 Pt at 2.87 Å"}, "shortest_distances_of_other_pairs_Å": {"Pt–Pt": 3.41, "Au–Au": 3.41}, "lowest_mixture_of_other_formulas": [{"formula": "ScPt", "space_group": "Cmcm", "share_of_atoms": 0.5, "formation_energy_eV_per_atom": -1.32, "structure_is_from": "OQMD"}, {"formula": "ScAu", "space_group": "Cmcm", "share_of_atoms": 0.5, "formation_energy_eV_per_atom": -0.86, "structure_is_by_analogy": true}], "energy_above_that_mixture_meV_per_atom": 17}, "notes_on_the_results": {"notes": ["Another structure of this formula, one built by analogy with a form of Er₂PtAu, in space group Pmc2_1, lies 9 meV per atom below the crystal. That structure has a formation energy of −1.082 eV per atom and 19.3 Å³ per atom, and is listed with 8 atoms in its primitive cell. On its own mesh of k-points, that structure's gap is zero in r²SCAN.", "The ScPt in the mixture lies 15 meV per atom below a measured form, which is in space group Pm-3m (COD 1523662).", "The ScAu in the mixture lies 5 meV per atom below a measured form, which is in space group Pm-3m (COD 1510291).", "No lower state came from starting with parallel or opposed spins."]}, "run_times": {"relaxation_and_ground_state": ["The learned potential PET-MAD, first guess at the structure, which DFT may not use (4 atoms): 16 s on 4 vCPUs (AMD EPYC).", "Our DFT code, r²SCAN single point, 11 runs: from 6 s (4 atoms, 420 k-points, light settings) to 79 s (8 atoms, 240 k-points, spin-polarised, light settings) on 4 vCPUs, summing to 3.8 min.", "Our DFT code, r²SCAN relaxation (4 atoms, 480 k-points, 5 steps): 16 s on 4 vCPUs (AMD EPYC).", "Our DFT code, r²SCAN relaxation (4 atoms, 3,000 k-points, 6 steps): 27 s on 16 vCPUs (AMD EPYC).", "Our DFT code, r²SCAN single point with band energies (4 atoms, 576 k-points, bands at 446 k-points): 23 s on 4 vCPUs (AMD EPYC).", "Our DFT code, r²SCAN single point with density of states (4 atoms, 1,944 k-points): 30 s on 4 vCPUs (AMD EPYC).", "Our DFT code, r²SCAN+SOC single point with density of states (4 atoms, 1,944 k-points): 32 s on 16 vCPUs (AMD EPYC).", "Together these used 36 vCPU-minutes."]}}